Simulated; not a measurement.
{"formula": "SbSe2", "space_group": "R-3m", "property": "orbital make-up of the electronic states", "method": {"name": "r²SCAN+rVV10, with Löwdin's projections of the states", "program": "our DFT code", "known_error": "In our tests on 61 crystals, our DFT code and VASP agreed within 0.05 eV on a centre and 1 point on a share nine times in ten, but another choice of orbitals often changes a share by 10 to 60% of itself, and typically moves a centre by 0.1 eV, or by 0.3 for an early metal's d and 0.7 for a metal's p."}, "notes": ["Our DFT code projects the states on free atoms' orbitals, made orthogonal by Löwdin's method, and our own script averages over energy, so counts and shares are approximate.", "A shell's centre is the mean energy of the middle 80% of its filled states, over all its element's atoms, and its marks are the means around their 10% and 90% points. Its count includes its share of the bonds, so a formally empty shell has one too.", "Energies are from the Fermi level, and states are counted down to −17 eV. A shell may have gaps between its marks, so its centre is a mean and needn't be a level. Weight in a distant band can pull a mark far out, and the centre too.", "Densities of states are of both spins, and are converged to about 5%, except beside narrow peaks and in dips. Those at the Fermi level are averaged over about 0.1 eV, so beside a steep edge they take in its tail.", "The rest of the states lies in shells that aren't named, such as most elements' outer s, or in no orbital, as between the atoms.", "These states are calculated without spin–orbit coupling, which would split Sb 5p and Se 4p."], "values": {"filled_shells": {"Sb 5s": {"electrons_per_atom": 1.8, "centre_eV": -9.18, "lower_mark_eV": -14.2, "upper_mark_eV": -2.1}, "Sb 5p": {"electrons_per_atom": 2.5, "centre_eV": null, "lower_mark_eV": null, "upper_mark_eV": -2.5}, "Se 4p": {"electrons_per_atom": 4.4, "centre_eV": -2.77, "lower_mark_eV": -6.1, "upper_mark_eV": -0.9}}, "states_at_the_fermi_level_per_eV_per_atom": 0.63, "mean_states_per_eV_per_atom_in_ranges_from_the_fermi_level": {"−1.5 to 0 eV": 0.54, "−0.3 to 0 eV": 0.62, "0 to 0.3 eV": 0.56, "0 to 1.5 eV": 0.22}, "shares_at_the_fermi_level_percent": {"Se 4p": 74, "Sb 5s": 20, "Sb 5p": 3, "the rest": 3}, "states_at_the_fermi_level_per_eV_per_atom_of_its_element": {"Sb 5s": 0.39, "Sb 5p": 0.052, "Se 4p": 0.71}}, "structure": {"cell": {"a": 3.844, "c": 37.536}, "sites": [["Sb", "3a", 0, 0, 0], ["Sb", "3b", 0, 0, 0.5], ["Se", "6c", 0, 0, 0.1222], ["Se", "6c", 0, 0, 0.2891]], "relaxed_in": "r²SCAN+rVV10", "starting_structure": "a calculated one from the Alexandria database"}, "ground_state": {"method": "r²SCAN+rVV10", "program": "our DFT code", "energy_above_hull_meV_per_atom": 62, "magnetic_order": "none"}, "notes_on_the_results": {"notes": ["Part of Sb 5p lies far down, among the s bands, which pull its lower mark down to −13.2 eV, and can pull its centre too, which comes out at −5.07 eV, so neither is given as a value.", "Within 1.5 eV of the Fermi level the density of states, per eV and atom and averaged over about 0.1 eV, is highest (1.06) at −1.35 eV. It stays above half of that from −2.68 to −1.02 eV, which reaches beyond those 1.5 eV. Within 1.5 eV of the Fermi level it is lowest (0.000) at +1.35 eV.", "The remaining notes are on the crystal's structure and ground state.", "The crystal lies 62 meV per atom above another structure of this formula, one built by analogy with a form of BiSe₂, in space group C2/m."]}, "run_times": {"this_property": ["Our DFT code, r²SCAN+rVV10 single point with density of states (6 atoms, 11×11×11 k-mesh, 20×20×20 k-mesh for the density of states): 41 s on 16 vCPUs (AMD EPYC)."]}}